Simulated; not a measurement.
{"formula": "PtAl", "space_group": "P2_13", "property": "the formation energy and the cohesive energy", "method": {"name": "the RPA on formation and cohesion, starting from the crystal as relaxed in r²SCAN", "program": "VASP 6.6.1", "as_run": ["VASP calculated the energy by the RPA, with exact exchange, on r²SCAN's orbitals, for the structure that r²SCAN relaxed, and moved no atom."], "by_quantity": ["formation energy, cohesive energy: RPA"], "in_general": "Exact exchange plus correlation in the random-phase approximation (RPA), on r²SCAN's orbitals, for the relaxed crystal, its elements and most free atoms, without vibrations. It takes metals and magnets. In our tests it missed 41 measured formation enthalpies by 0.05 eV per atom on average, and r²SCAN by 0.07. Twelve light insulators' cohesive energies were 0.1 to 0.4 eV per atom below the measurements in Goldzak et al. (2022). VASP gives the exchange and correlation energies. In a second check, our DFT code repeats them for the crystal and most elements, but no free atom. Our own scripts combine and extrapolate runs with several cutoffs, k-meshes, boxes and frozen cores.", "caveats": ["The error is judged from the changes with the k-mesh and from tests against a second program. The cohesive energy's error also has an allowance for the free atoms, which is largest, and partly a guess, for an open d shell. Both errors leave out the RPA's own error.", "The RPA's orbitals, r²SCAN's and not PBEsol's, were chosen here partly because they matched measured energies and volumes slightly better, in tests that may have included this crystal."]}, "notes": ["VASP calculated the energy by the RPA, with exact exchange, on r²SCAN's orbitals, for the structure that r²SCAN relaxed, and moved no atom.", "The exact exchange has a correction for the frozen outer core of Al, from separate runs with and without those shells in the valence.", "The error is judged from the changes with the k-mesh and from tests against a second program. The cohesive energy's error also has an allowance for the free atoms, which is largest, and partly a guess, for an open d shell. Both errors leave out the RPA's own error. Between two forms of one formula the elements cancel, which usually leaves an error of 0.01 to 0.025 eV per atom. The calculations went as far as 64 k-points for PtAl, with reduced cutoffs on the finest mesh."], "structure": {"cell": {"a": 4.879}, "sites": [["Pt", "4a", 0.0951, 0.0951, 0.0951], ["Al", "4a", 0.4059, 0.4059, 0.4059]], "relaxed_in": "r²SCAN", "starting_structure": "a calculated one from the Materials Project"}, "values": {"formation_energy_by_the_RPA_in_eV_per_atom": -1.09, "cohesive_energy_by_the_RPA_in_eV_per_atom": 5.5}, "notes_on_the_results": {"notes": ["Formation energy by the RPA: −1.09 ± 0.03 eV per atom, from fcc Pt (space group Fm-3m) and fcc Al (space group Fm-3m), whose energies were found beforehand. Solid Pt and Al are as r²SCAN+rVV10 relaxed them.", "r²SCAN itself gives a formation energy of −1.110 eV per atom.", "Cohesive energy by the RPA: 5.50 ± 0.14 eV per atom, from free atoms, without zero-point motion. For comparison, it gives 5.6 ± 0.3 for fcc Pt and 3.22 for fcc Al, in eV per atom.", "r²SCAN itself gives a cohesive energy of 5.75 eV per atom. On the same structure as the RPA, exact exchange alone gives 2.7 eV per atom. All of these leave out spin–orbit coupling, which lowers a free atom of Pt, whose shell is open. That alone would make a measured cohesive energy lower, by up to about 0.27 eV per atom."], "on_the_method": {"uncertainty_of_the_calculation": {"formation energy": "0.03 eV per atom", "cohesive energy": "0.14 eV per atom"}}}, "run_times": {"this_calculation": ["Choice of k-meshes: 1 s on 4 vCPUs (AMD EPYC).", "VASP, r²SCAN ground state (8 atoms, 12×12×12 k-mesh): 1.8 min on 16 vCPUs (AMD EPYC).", "VASP, RPA@r²SCAN total energy with its ground state (8 atoms, 2×2×2 k-mesh, 400 eV cutoff, all bands, 267 eV response cutoff): 6.6 min on 32 vCPUs (AMD EPYC).", "VASP, EXX@r²SCAN energy with its ground state, 2 runs (8 atoms, 2×2×2 k-mesh): 29 to 55 s each on 16 vCPUs (Intel Xeon).", "VASP, RPA@r²SCAN total energy at reduced cutoffs with its ground state, 2 runs (8 atoms, 320 eV cutoff, bands to 220 eV, 150 eV response cutoff): 1.9 min (2×2×2 k-mesh) and 4.5 min (3×3×3 k-mesh) on 16 vCPUs.", "VASP, RPA@r²SCAN total energy at reduced cutoffs with its ground state (8 atoms, 4×4×4 k-mesh, 320 eV cutoff, bands to 220 eV, 150 eV response cutoff): 13 min on 32 vCPUs (AMD EPYC).", "Together these used 13 vCPU-hours."]}}